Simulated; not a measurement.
{"formula": "BaCu2O2", "space_group": "I4_1/amd", "property": "doping limits", "method": {"name": "r²SCAN supercells of the charged native defects, at one k-point, corrected for their size, and set against HSE06's band edges", "program": "VASP 6.6.1, with our DFT code for the band edges and the permittivity, and pydefect 0.10.1 for the correction", "known_error": "Where two crystals' limits differed by 0.75 eV or more, the one with the lower value had reached the higher measured carrier density in 26 of 26 p-type pairs, mostly against three oxides, and 36 of 47 n-type ones, and in wide gaps the limits can be too hopeful by 0.7 eV or more."}, "notes": ["The limits are from vacancies of Ba, Cu and O; interstitial Ba, Cu and O; the antisites O on Ba, O on Cu, Ba on O, Ba on Cu, Cu on O and Cu on Ba. Net charges are in brackets, with any spin. With its electrons paired, each is taken at its usual charges, or, if it has none, at growing charges of both signs, up to one that is too great for it, and beyond 4 only as far as its ions' full charges lead. Unpaired electrons are tried where one of those states has a level for them. A listed state needn't be the defect's stable one anywhere in the gap, and at a high charge may include carriers that the host traps beside it. The supercell has 50 atoms, and its images lie 10.0 Å apart. There, at one mean-value k-point, away from Γ, VASP relaxed 47 defect structures with PBEsol, and then, with r²SCAN, each defect's best at each charge that it held. A relaxation stops, often at its first step in the second functional, once it is predicted to gain under 4 meV more in the first or 8 meV in the second, and that gain is counted. One that runs out of steps may have up to 50 meV left. The size correction (after Kumagai and Oba) uses a static permittivity of 11.0 to 16.5 by axis.", "A limit is the Fermi level at which the first of these native defects costs nothing, and says nothing of whether a dopant dissolves or is shallow.", "Aligned by the mean electrostatic potential, HSE06's valence-band top lies 0.84 eV below r²SCAN's, and its conduction-band bottom 0.18 eV above r²SCAN's, whose gap is 1.56 eV with the supercell's settings. HSE06 can make a gap this wide too narrow, and both limits too hopeful. In our tests the limits were up to 0.7 eV too hopeful in main-group oxides and nitrides, and the gaps fell shortest in salts, while those of titanates and a tantalate were about right. The chemical potentials are bounded by the crystal's competing phases, calculated in our DFT code with r²SCAN at 0 K, and by O₂ at 1000 K and 1 bar, with free energies from CODATA and the NIST-JANAF tables. Any lower form of its own formula is ignored.", "The remaining notes are on the crystal's structure and ground state.", "r²SCAN puts Cu's and Ag's filled d levels too high, so such a compound's gap is typically 0.8 to 1.5 eV too narrow, and can close."], "values": {"host_band_gap_eV": 2.58, "p_type_limit_above_valence_band_eV": null, "n_type_limit_below_conduction_band_eV": 1.03, "growth_for_these_limits": "the best for each doping"}, "structure": {"origin_choice": 2, "cell": {"a": 5.729, "c": 10.033}, "sites": [["Ba", "4a", 0, 0.75, 0.125], ["Cu", "8d", 0, 0, 0.5], ["O", "8e", 0, 0.25, 0.1372]], "relaxed_in": "r²SCAN", "starting_structure": "a measured one from the Crystallography Open Database"}, "ground_state": {"method": "r²SCAN", "program": "our DFT code", "energy_above_hull_meV_per_atom": 0, "magnetic_order": "none"}, "notes_on_the_results": {"notes": ["p-type limit: not settled, since the whole cell rearranged around Ba on O (4+), which might pin first. The structures that did settle put it at −0.33 eV or more, counted from the valence-band top into the gap. Only with the Fermi level at that value would interstitial Ba (3+, spin 1/2) cost nothing. This is with chemical potentials, counted from the elements at 0 K, of −4.39 eV for Ba, −0.02 eV for Cu and −1.52 eV for O, in equilibrium with solid BaCuO₂ from the Materials Project and solid CuO from the Materials Project.", "In that growth, with the Fermi level at the valence-band top, the formation energies, in the order in which the donors would pin it, are 1.00 eV for interstitial Ba (3+, spin 1/2), 0.35 eV for interstitial Cu (+), 0.79 eV for interstitial Ba (2+), 3.95 eV for Ba on O (3+, spin 1/2), 2.99 eV for the O vacancy (2+), 1.57 eV for Ba on Cu (+), 1.72 eV for the O vacancy (+, spin 1/2), 3.80 eV for Ba on O (2+) and 2.23 eV for Cu on O (+). Where a defect costs more at a greater charge, by these energies it never takes that charge with the Fermi level in the gap. Interstitial Ba (3+, spin 1/2) has 6 O at 2.51 to 2.73 Å and 4 Cu at 2.93 Å, and 4 Cu atoms have moved 1.0 to 1.1 Å away from it.", "n-type limit: 1.03 eV, counted from the conduction-band bottom into the gap. With the Fermi level there, the Ba vacancy (2−) costs nothing. This is in the growth that favours n-type doping most, with chemical potentials, counted from the elements at 0 K, of −3.83 eV for Ba, 0.00 eV for Cu and −1.82 eV for O, in equilibrium with elemental Cu and solid Ba₂CuO₃ from the Materials Project.", "In that growth, with the Fermi level at the conduction-band bottom, the formation energies, in the order in which the acceptors would pin it, are −2.07 eV for the Ba vacancy (2−), −1.58 eV for O on Ba (3−, spin 1/2), −0.49 eV for the Cu vacancy (−), −0.88 eV for O on Ba (2−), −0.20 eV for Cu on Ba (−), −0.56 eV for O on Cu (3−), −0.21 eV for O on Cu (2−, spin 1/2), −0.17 eV for interstitial O (2−), 0.19 eV for Cu on Ba (2−, spin 1/2), 0.15 eV for interstitial O (−, spin 1/2), 1.43 eV for O on Cu (−), 5.88 eV for Cu on O (3−, spin 1), 4.92 eV for Cu on O (2−, spin 1/2) and 3.68 eV for Cu on O (−). Where a defect costs more at a greater charge, by these energies it never takes that charge with the Fermi level in the gap. For O on Ba (4−) there is only a rough estimate from PBEsol, by which it would pin the Fermi level later. Around the Ba vacancy (2−), its 6 nearest O (at first 2.63 to 2.87 Å away) move about 0.3 Å outwards.", "O on Ba (2+), O on Ba (+), O on Cu (+), Cu on O (3+) and Cu on O (2+) are left out, since each doesn't hold that charge here, and takes electrons from the valence band or from distant atoms. Ba on O (2−) is left out, since it doesn't hold that charge here, and gives electrons to the conduction band or to distant atoms. Whether a defect holds a charge was tested only in PBEsol or r²SCAN, so a state that is left out might be held with the Fermi level between r²SCAN's band edge and HSE06's. A hole or an electron in a wide orbital that is made of a band's own states is taken to move with that band's edge from r²SCAN to HSE06. The formation energies above include that change, which is 1.68 eV for the O vacancy (2+), 0.84 eV for interstitial Ba (3+, spin 1/2), 0.84 eV for Ba on O (3+, spin 1/2), 0.18 eV for Cu on O (3−, spin 1) and 0.18 eV for Cu on O (2−, spin 1/2)."]}, "run_times": {"this_property": ["Our DFT code, r²SCAN single point (10 atoms, 75 k-points): 9 s on 4 vCPUs (Intel Xeon Platinum 8259CL).", "Our DFT code, HSE06 single point (10 atoms, 75 k-points): 19 s on 16 vCPUs (AMD EPYC).", "Our DFT code, r²SCAN single point with band energies (10 atoms, 5×5×5 k-mesh, bands at 4 k-points): 8 s on 4 vCPUs (AMD EPYC).", "Our DFT code, r²SCAN DFPT Γ-point phonons, permittivity and Born charges with their ground state (10 atoms, 5×5×5 k-mesh, 5×5×5 k-mesh for the density and further k-points of its own for the field's response): 31 s on 16 vCPUs (AMD EPYC).", "pydefect, finite-size charge corrections, 72 runs: 2 to 4 s each on 4 vCPUs (AMD EPYC), summing to 2.5 min.", "Its runs, timed or not, include those on the perfect crystal, and any on an element, but not those behind its hull of competing phases."]}}